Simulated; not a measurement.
{"formula": "Cs2NpNb3O12", "space_group": "R-3m", "property": "electric field gradients and quadrupole couplings", "method": {"name": "r²SCAN", "program": "dft", "known_error": "In our tests on 74 crystals, 83 quadrupole couplings of various elements lay typically 10% from the measured ones, and within 25% four times in five, though small ones can be far off."}, "notes": ["The gradients are for atoms at rest. Vzz is the tensor's principal value of largest size. A coupling is the size of eQVzz/h, for the isotope's tabulated quadrupole moment Q (Stone, IAEA, INDC(NDS)-0833, 2021). A site's number counts its element's sites in the structure's order. The gradients are calculated with harder PAW data than usual, which can change the gradients at elements other than Np by about a tenth.", "Spin–orbit coupling is left out, which can move the gradients at and beside Np. In our tests it moved some heavy elements' by next to nothing, and Bi's in Bi₂Se₃ by over half.", "The remaining notes are on the crystal's structure and ground state.", "Where empty 5f levels set the gap, that in r²SCAN can be far narrower than a hybrid functional's, and we haven't tested it against measurement.", "With spin–orbit coupling a gap in r²SCAN is usually too narrow, so it needn't be nearer the real one than the gap without."], "caution": "Some of these results are doubtful; see the notes after them.", "structure": {"cell": {"a": 7.417, "c": 18.822}, "sites": [["Cs", "6c", 0, 0, 0.3852], ["Np", "3a", 0, 0, 0], ["Nb", "9d", 0.5, 0, 0.5], ["O", "18h", 0.1242, 0.8758, 0.1845], ["O", "18h", 0.1271, 0.8729, 0.938]], "relaxed_in": "r²SCAN", "starting_structure": "a calculated one from the Alexandria database"}, "values": {"sites": {"Cs": {"Vzz_1e21_V_per_m2": 0.21, "asymmetry": 0.0, "isotope": "133Cs", "quadrupole_coupling_size_MHz": 0.017, "highest_NQR_line_MHz": 0.004}, "Np": {"Vzz_1e21_V_per_m2": 2.85, "asymmetry": 0.0, "Vzz_axis": "along c"}, "Nb": {"Vzz_1e21_V_per_m2": 13.6, "asymmetry": 0.13, "isotope": "93Nb", "quadrupole_coupling_size_MHz": 105, "highest_NQR_line_MHz": 17.5}, "O1": {"Vzz_1e21_V_per_m2": 1.81, "asymmetry": 0.87, "isotope": "17O", "quadrupole_coupling_size_MHz": 1.12, "highest_NQR_line_MHz": 0.303}, "O2": {"Vzz_1e21_V_per_m2": 3.73, "asymmetry": 0.08, "isotope": "17O", "quadrupole_coupling_size_MHz": 2.31, "highest_NQR_line_MHz": 0.691}}}, "ground_state": {"method": "r²SCAN", "program": "dft", "energy_above_hull_meV_per_atom": 21, "magnetic_order": "none"}, "notes_on_the_results": {"notes": ["Where the asymmetry is near 1, Vzz's sign and axis say little."]}, "run_times": {"this_property": ["r²SCAN single point with electric field gradients (18 atoms, 5×5×5 k-mesh, 800 eV cutoff): 84 s on 4 vCPUs (Intel Xeon)."]}}